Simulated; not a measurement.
{"formula": "CuH", "space_group": "P6_3mc", "property": "the elastic constants, and the bulk, shear and Young's moduli", "method": {"name": "small strains, starting from the crystal as relaxed in optB86b-vdW", "program": "VASP 6.6.1", "run_in": "optB86b-vdW", "as_run": ["VASP strained the relaxed crystal, in optB86b-vdW."], "in_general": "The cell is strained slightly along each independent direction, its atoms are relaxed, and the elastic constants are read from the stresses, in the ground state's own method and magnetic order. The moduli are Hill's means for a dense polycrystal at 0 K. They say how a perfect crystal gives at first, and nothing of when it yields or breaks. Our DFT code, VASP or ABINIT gives the forces and stresses, and our own scripts fit the constants to them. Outside our DFT code they also relax the atoms, and they correct VASP's stress for its cutoff."}, "notes": ["VASP strained the relaxed crystal, in optB86b-vdW."], "structure": {"cell": {"a": 2.843, "c": 4.564}, "sites": [["Cu", "2b", "1/3", "2/3", 0], ["H", "2b", "1/3", "2/3", 0.3801]], "relaxed_in": "optB86b-vdW", "starting_structure": "a measured one from the Crystallography Open Database"}, "values": {"bulk_modulus_in_GPa": 113, "shear_modulus_in_GPa": 33, "Young's_modulus_in_GPa": 90}, "notes_on_the_results": {"notes": ["Elastic constants in GPa (atoms relaxed under strains of about 1%, x along a and y in the plane of a and b): C₁₁ = 157, C₁₂ = 92.7, C₁₃ = 89.9, C₃₃ = 155, C₄₄ = 33.4.", "A polycrystal, by Hill's mean: bulk modulus 113 GPa, shear modulus 33.0 GPa, Young's modulus 90.1 GPa, Poisson's ratio 0.37."]}, "run_times": {"this_calculation": ["The learned potential PET-OMat, finite-difference Hessian to precondition DFT's relaxation, 4 runs (4 atoms): 10 s each on 4 vCPUs (AMD EPYC), summing to 40 s.", "VASP, optB86b-vdW relaxation in a fixed cell for the elastic constants, 4 runs (4 atoms, 2,025 k-points): from 54 s (3 steps) to 3.3 min (4 steps) on 16 vCPUs (Intel Xeon), summing to 8.3 min.", "Together these used 2.3 vCPU-hours."]}}